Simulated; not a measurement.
{"material": "Pm-3m TmTl(100) on Fm-3m Ni(100)", "family": "joints between two conductors", "design": {"substrate": "Ni", "film": "TmTl", "fit": 1}, "method": "One abrupt interface between two stoichiometric slabs in vacuum, at 0 K, with the film strained to the substrate. Indices are on the axes of each space group's standard setting. Each crystal was relaxed beforehand in r²SCAN+rVV10 in VASP. The learned potential PET-MAD ranked its faces and endings, and with D3 chose the arrangement, and but for magnetic metals and some other magnets set the film's thinning and inner displacements and each slab's far face, which DFT holds as they are. r²SCAN+rVV10 in our DFT code (PAW, 480 eV, dipole correction) relaxed up to 6 Å on each side of the interface, and the same atoms of each slab alone, for up to three pairs of endings. The values are those of the pair with the highest work of separation less the cost of its two cuts, which is the potential's less what the bare slabs gain in DFT.", "check_against_measurements": {"summary": "The works were compared with published values for 30 pairs. The 6 pairs of solid elements, whose values rest on estimated surface energies, were 0.27 J/m² off (root mean square), but the 24 of a metal on a carbide, nitride or boride, mostly measured as liquid drops and then raised by 28% (the median by which the solid metals' calculated surface energies exceed their liquids' measured surface tensions), were 1.3 J/m² too high on average, and their differences hardly beat predicting none (1.15 against 1.26 J/m²). The work functions of 41 faces, nearly all of elements, were 0.31 eV off, and 0.11 eV too low on average. Works between other compounds, and the distance, are unchecked. About a fifth of the library was added after this comparison: most of its magnets, ordered alloys and semimetals, every crystal of over 24 atoms, and those with Pr, Nd or a noble gas.", "properties": {"work of separation": {"bar": "missed, with an error in a change of 1.18 J/m², against a bar of 0.45 and 1.44 for predicting no change", "least_change_taken_as_resolved": "1.45 J/m²"}, "contact potential": {"bar": "missed, with an error in a change of 0.41 eV, against a bar of 0.30 and 0.82 for predicting no change", "least_change_taken_as_resolved": "0.45 eV"}}}, "known_limit": "Where our DFT code holds a lanthanide's 4f shell in the core, it uses pslibrary's PAW files with an added f projector. That projector was set by agreement with VASP, so a repeat in VASP isn't wholly independent.", "warnings": ["The 4f electrons of Tm are held in the core, as for a trivalent atom, by pslibrary's PAW files with an added f projector that was set by agreement with VASP.", "Nothing tests how far the two crystals would react in time, or whether this interface could be grown. Other faces, endings or oxygen contents can give very different values."], "substrate": {"formula": "Ni", "space_group": "Fm-3m", "lattice_lengths_A": [3.469, 3.469, 3.469], "face": "(100)", "cells_in_the_ending": 1, "outer_planes_before_relaxing": "Ni, Ni at 1.7 Å", "bare_work_function_eV": 5.06}, "film": {"formula": "TmTl", "space_group": "Pm-3m", "lattice_lengths_A": [3.707, 3.707, 3.707], "face": "(100)", "cells_in_the_ending": 1, "outer_planes_before_relaxing": "Tm, Tl at 1.9 Å", "on_the_relaxed_bare_face": "each element's outermost atom lies at a depth of 0.0 Å for Tm and 1.7 Å for Tl", "note": "The lattice lengths are the unstrained crystal's, and the bare levels the strained film's.", "bare_work_function_eV": 3.47}, "fit": "4 cells of TmTl(100) on 9 of Ni(100), with [001] along [011], in 54.2 Å² and 95 atoms; the film is strained by −0.8% and −0.8% in the plane and +1.7% along its normal", "values": {"work_of_separation_J_per_m2": 4.07, "shortest_distance_across_A": 2.35, "contact_potential_eV": -1.59}, "standard_errors": {}, "definitions": {"work_of_separation_J_per_m2": "The energy to part the interface into two relaxed slabs, with the film still strained.", "shortest_distance_across_A": "The shortest distance between an atom of the substrate and one of the film.", "contact_potential_eV": "The film's work function less the substrate's, on the bare faces that join."}, "search": ["the learned potential PET-MAD, with D3's dispersion, relaxed 32 placings of 2 pairs of endings, and has a work of separation of 4.18 J/m² for this one", "TmTl ends, before relaxing and in one cell of its face, in Tm, Tl at 1.9 Å", "the potential has no spin, and was given Y in place of Tm", "in the search, ferromagnetic Ni kept its bulk's structure throughout"], "other_endings": ["in the same DFT with TmTl ending in Tl, Tm at 1.9 Å, which ranks 1.39 J/m² behind: contact potential −0.99 eV and work of separation 2.65 J/m², with a bare work function of 4.07 eV for TmTl and Tl–Ni nearest across (its joined cell's furthest atom, of Tm, moved 2.03 Å; less sure, for a rearranged joined cell)"], "bonding": "shortest distance across 2.35 Å (Tm–Ni, the film's atom first); contacts within 1.17 times their covalent radii and 0.7 Å of both atoms' shortest: Tm–Ni 16.6 per nm² at 2.35–2.68 Å", "structure": {"cell_A": [[7.359, 0.0, 0.0], [0.0, 7.359, 0.0], [0.0, 0.0, 40.32]], "symbols": "Ni Ni Ni Ni Ni Ni Ni Ni Ni Ni Ni Ni Ni Ni Ni Ni Ni Ni Ni Ni Ni Ni Ni Ni Ni Ni Ni Ni Ni Ni Ni Ni Ni Ni Ni Ni Ni Ni Ni Ni Ni Ni Ni Ni Ni Ni Ni Ni Ni Ni Ni Ni Ni Ni Ni Ni Ni Ni Ni Ni Ni Ni Ni Tl Tm Tl Tm Tl Tm Tl Tm Tl Tm Tl Tm Tl Tm Tl Tm Tl Tm Tl Tm Tl Tm Tl Tm Tl Tm Tl Tm Tl Tm Tl Tm", "substrate_atoms": 63, "positions_from_the_learned_potential_A": [[0.0, 0.0, 7.06], [1.23, 1.23, 8.8], [0.0, 0.0, 10.53], [1.23, 1.23, 12.27], [0.0, 0.0, 14.0], [1.23, 1.23, 15.74], [0.0, 0.0, 17.47], [0.0, 2.45, 7.06], [1.23, 3.68, 8.8], [0.0, 2.45, 10.53], [1.23, 3.68, 12.27], [0.0, 2.45, 14.0], [1.23, 3.68, 15.74], [0.0, 2.45, 17.47], [0.0, 4.91, 7.06], [1.23, 6.13, 8.8], [0.0, 4.91, 10.53], [1.23, 6.13, 12.27], [0.0, 4.91, 14.0], [1.23, 6.13, 15.74], [0.0, 4.91, 17.47], [2.45, 0.0, 7.06], [3.68, 1.23, 8.8], [2.45, 0.0, 10.53], [3.68, 1.23, 12.27], [2.45, 0.0, 14.0], [3.68, 1.23, 15.74], [2.45, 0.0, 17.47], [2.45, 2.45, 7.06], [3.68, 3.68, 8.8], [2.45, 2.45, 10.53], [3.68, 3.68, 12.27], [2.45, 2.45, 14.0], [3.68, 3.68, 15.74], [2.45, 2.45, 17.47], [2.45, 4.91, 7.06], [3.68, 6.13, 8.8], [2.45, 4.91, 10.53], [3.68, 6.13, 12.27], [2.45, 4.91, 14.0], [3.68, 6.13, 15.74], [2.45, 4.91, 17.47], [4.91, 0.0, 7.06], [6.13, 1.23, 8.8], [4.91, 0.0, 10.53], [6.13, 1.23, 12.27], [4.91, 0.0, 14.0], [6.13, 1.23, 15.74], [4.91, 0.0, 17.47], [4.91, 2.45, 7.06], [6.13, 3.68, 8.8], [4.91, 2.45, 10.53], [6.13, 3.68, 12.27], [4.91, 2.45, 14.0], [6.13, 3.68, 15.74], [4.91, 2.45, 17.47], [4.91, 4.91, 7.06], [6.13, 6.13, 8.8], [4.91, 4.91, 10.53], [6.13, 6.13, 12.27], [4.91, 4.91, 14.0], [6.13, 6.13, 15.74], [4.91, 4.91, 17.47], [6.77, 6.68, 33.26], [4.93, 1.16, 31.47], [6.77, 6.68, 29.58], [4.93, 1.16, 27.59], [6.77, 6.68, 25.71], [4.92, 1.16, 23.67], [6.81, 6.72, 21.67], [4.92, 1.16, 19.65], [3.09, 6.68, 33.26], [1.25, 1.16, 31.47], [3.09, 6.68, 29.58], [1.25, 1.16, 27.59], [3.09, 6.68, 25.71], [1.24, 1.15, 23.72], [3.03, 6.72, 21.67], [1.24, 1.17, 19.52], [6.77, 3.0, 33.26], [4.93, 4.84, 31.47], [6.77, 3.0, 29.58], [4.93, 4.84, 27.59], [6.77, 3.0, 25.71], [4.92, 4.84, 23.65], [6.82, 2.95, 21.67], [4.92, 4.8, 19.78], [3.09, 3.0, 33.26], [1.25, 4.84, 31.47], [3.09, 3.0, 29.58], [1.25, 4.84, 27.59], [3.09, 3.0, 25.71], [1.25, 4.83, 23.68], [3.03, 2.95, 21.68], [1.24, 4.84, 19.64]], "relaxed_positions_A": [[0.0, 0.0, 7.06], [1.23, 1.23, 8.8], [0.0, 0.0, 10.53], [1.23, 1.23, 12.27], [0.02, 0.02, 14.01], [1.23, 1.23, 15.91], [-0.06, -0.06, 17.61], [0.0, 2.45, 7.06], [1.23, 3.68, 8.8], [0.0, 2.45, 10.53], [1.23, 3.68, 12.27], [0.02, 2.43, 14.02], [1.23, 3.65, 15.79], [-0.06, 2.51, 17.64], [0.0, 4.91, 7.06], [1.23, 6.13, 8.8], [0.0, 4.91, 10.53], [1.23, 6.13, 12.27], [0.02, 4.9, 14.0], [1.23, 6.16, 15.78], [-0.09, 4.91, 17.41], [2.45, 0.0, 7.06], [3.68, 1.23, 8.8], [2.45, 0.0, 10.53], [3.68, 1.23, 12.27], [2.43, 0.02, 14.01], [3.65, 1.23, 15.79], [2.51, -0.06, 17.6], [2.45, 2.45, 7.06], [3.68, 3.68, 8.8], [2.45, 2.45, 10.53], [3.68, 3.68, 12.27], [2.43, 2.43, 14.02], [3.65, 3.65, 15.66], [2.51, 2.51, 17.63], [2.45, 4.91, 7.06], [3.68, 6.13, 8.8], [2.45, 4.91, 10.53], [3.68, 6.13, 12.27], [2.43, 4.9, 14.0], [3.65, 6.16, 15.65], [2.54, 4.91, 17.4], [4.91, 0.0, 7.06], [6.13, 1.23, 8.8], [4.91, 0.0, 10.53], [6.13, 1.23, 12.27], [4.91, 0.02, 14.0], [6.16, 1.23, 15.79], [4.91, -0.08, 17.39], [4.91, 2.45, 7.06], [6.13, 3.68, 8.8], [4.91, 2.45, 10.53], [6.13, 3.68, 12.27], [4.91, 2.43, 14.0], [6.17, 3.65, 15.66], [4.91, 2.54, 17.42], [4.91, 4.91, 7.06], [6.13, 6.13, 8.8], [4.91, 4.91, 10.53], [6.13, 6.13, 12.27], [4.91, 4.9, 13.98], [6.17, 6.16, 15.65], [4.9, 4.91, 17.15], [6.76, 6.67, 33.23], [4.92, 1.16, 31.44], [6.77, 6.68, 29.55], [4.92, 1.16, 27.56], [6.76, 6.68, 25.68], [4.92, 1.16, 23.6], [6.76, 6.68, 21.62], [4.92, 1.16, 19.53], [3.09, 6.67, 33.23], [1.25, 1.16, 31.44], [3.09, 6.68, 29.55], [1.24, 1.16, 27.56], [3.08, 6.68, 25.68], [1.24, 1.15, 23.61], [3.08, 6.68, 21.62], [1.24, 1.18, 19.57], [6.76, 2.99, 33.23], [4.92, 4.84, 31.44], [6.77, 3.0, 29.55], [4.92, 4.84, 27.56], [6.76, 3.0, 25.68], [4.92, 4.84, 23.6], [6.76, 2.99, 21.63], [4.92, 4.81, 19.5], [3.09, 2.99, 33.23], [1.25, 4.84, 31.44], [3.09, 3.0, 29.55], [1.24, 4.84, 27.56], [3.08, 3.0, 25.68], [1.24, 4.84, 23.6], [3.08, 2.99, 21.63], [1.24, 4.83, 19.53]], "largest_force_eV_per_A": 0.076}, "run_times": ["structure search with the learned potential PET-MAD and D3 (95 atoms): 134 s on 16 vCPUs (AMD EPYC).", "r²SCAN+rVV10 relaxation of a slab in our DFT code, 2 runs (95 atoms): 2,676 to 5,954 s each on 16 vCPUs (Intel Xeon).", "r²SCAN+rVV10 single point of a slab in our DFT code (95 atoms): 9,679 s on 16 vCPUs (Intel Xeon).", "r²SCAN+rVV10 relaxation of a slab in our DFT code, 4 runs (32 to 95 atoms): 65 to 2,185 s each on 16 vCPUs (Intel Xeon).", "r²SCAN+rVV10 single point of a slab in our DFT code, 3 runs (32 to 63 atoms): 36 to 184 s each on 16 vCPUs (AMD EPYC, Intel Xeon).", "r²SCAN+rVV10 single point of a slab in our DFT code (95 atoms): 2,085 s on 60 vCPUs (AMD EPYC).", "a step, with no result as it passed its time limit: 24,004 s on 16 vCPUs (Intel Xeon)."]}